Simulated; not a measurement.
{"formula": "Ag3Mn2Cl8", "space_group": "C2/m", "property": "electric field gradients and quadrupole couplings", "method": {"name": "r²SCAN+U+rVV10 (U = 1.7 eV on Mn)", "program": "dft", "known_error": "In our tests on 74 crystals, none a known magnet or with a U, 83 quadrupole couplings lay typically 10% from the measured ones, but small ones can be far off, and in four salts with nearly degenerate d orbitals Fe's Mössbauer splittings were mostly 1.6 to 3 times too large."}, "notes": ["The gradients are for atoms at rest. Vzz is the tensor's principal value of largest size. A coupling is the size of eQVzz/h, for the isotope's tabulated quadrupole moment Q (Stone, IAEA, INDC(NDS)-0833, 2021). A site's number counts its element's sites in the structure's order.", "The gradients are those of the magnetic state, whose order, uneven filling of the orbitals or slight distortion can give a site a gradient or an asymmetry that the structure's symmetry forbids. Where it makes a site's atoms differ, the largest is given. An NQR line leaves out the hyperfine field of that order, which would split it.", "The remaining notes are on the crystal's structure and ground state.", "r²SCAN+U+rVV10 can choose the wrong magnetic order, or give one to a crystal that really has none."], "caution": "Some of these results are doubtful; see the notes after them.", "structure": {"cell": {"a": 12.478, "b": 7.448, "c": 6.365, "beta": 94.95}, "sites": [["Ag", "2a", 0, 0, 0], ["Ag", "4h", 0, 0.2428, 0.5], ["Mn", "4i", 0.2642, 0, 0.0062], ["Cl", "4i", 0.1263, 0, 0.6712], ["Cl", "4i", 0.3906, 0, 0.3218], ["Cl", "8j", 0.1477, 0.2423, 0.1627]], "relaxed_in": "r²SCAN+U+rVV10 (U = 1.7 eV on Mn)", "starting_structure": "a calculated one from the Alexandria database"}, "values": {"sites": {"Ag1": {"Vzz_1e21_V_per_m2": 2.05, "asymmetry": 0.87}, "Ag2": {"Vzz_1e21_V_per_m2": -0.8, "asymmetry": 0.38}, "Mn": {"Vzz_1e21_V_per_m2": -1.21, "asymmetry": 0.71, "isotope": "55Mn", "quadrupole_coupling_size_MHz": 9.64, "highest_NQR_line_MHz": 2.68}, "Cl1": {"Vzz_1e21_V_per_m2": 8.05, "asymmetry": 0.66, "Vzz_axis": "at 45° to its shortest bond (to Ag)", "isotope": "35Cl", "quadrupole_coupling_size_MHz": 15.9, "highest_NQR_line_MHz": 8.51}, "Cl2": {"Vzz_1e21_V_per_m2": -12.5, "asymmetry": 0.14, "Vzz_axis": "at 85° to its shortest bond (to Mn)", "isotope": "35Cl", "quadrupole_coupling_size_MHz": 24.7, "highest_NQR_line_MHz": 12.4}, "Cl3": {"Vzz_1e21_V_per_m2": -7.6, "asymmetry": 0.56, "Vzz_axis": "at 76° to its shortest bond (to Mn)", "isotope": "35Cl", "quadrupole_coupling_size_MHz": 15.0, "highest_NQR_line_MHz": 7.89}}}, "ground_state": {"method": "r²SCAN+U+rVV10", "program": "dft", "energy_above_hull_meV_per_atom": 41, "magnetic_order": "ferromagnetic"}, "notes_on_the_results": {"notes": ["By Löwdin's projections, Cl1's p orbital along the axis of Vzz holds 1.78 electrons, and the two across it 1.88 each on average; Cl2's p orbital along the axis of Vzz holds 1.98 electrons, and the two across it 1.79 each on average; Cl3's p orbital along the axis of Vzz holds 1.94 electrons, and the two across it 1.84 each on average. These counts move charge from anions to cations, so they compare only between sites with like neighbours, and to about 0.03 electron. In our tests an imbalance of under 0.2 electron followed the gradient poorly.", "At Ag1, Ag2 and Mn, a coarser mesh of k-points may change the gradient by up to a quarter, or by 0.04 × 10²¹ V/m² where it is small.", "Where the asymmetry is near 1, Vzz's sign and axis say little.", "The remaining notes are on the crystal's structure and ground state.", "The crystal's relaxation moved far from the starting structure.", "The electrons with a U may settle in several states, and this is the lowest that a search found in this cell.", "The crystal comes out as a metal with its U, which suits insulators: a U favours moments, and an order of charges or orbitals that would open a gap can be missed."]}, "run_times": {"this_property": ["r²SCAN+U+rVV10 single point with electric field gradients, 2 runs (13 atoms, spin-polarised): 64 s (320 k-points) and 2.4 min (672 k-points) on 16 vCPUs (Intel Xeon).", "r²SCAN+U+rVV10 single point (13 atoms, 320 k-points, spin-polarised): 2.5 min on 16 vCPUs (Intel Xeon).", "Together these used 95 vCPU-minutes."]}}